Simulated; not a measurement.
{"formula": "RuIn3", "space_group": "P4_2/mnm", "property": "the elastic constants, and the bulk, shear and Young's moduli, in HSE06+D3", "method": {"name": "small strains in HSE06, starting from the crystal as relaxed in HSE06+D3", "program": "dft", "run_in": "HSE06+D3", "as_run": ["The DFT code strained the relaxed crystal in HSE06+D3. Its stresses are corrected for a coarse k-mesh by runs of r²SCAN+rVV10."], "in_general": "The crystal is relaxed in HSE06, with D3 dispersion if its ground state is in HSE06+D3 or has layers, chains or molecules, and strained slightly along each independent direction, in its magnetic order. Each cell's atoms are relaxed on a coarse k-mesh, and r²SCAN's change of stress on a fine one corrects for that, except in magnetic, correlated or nearly gapless insulators. The moduli are Hill's means at 0 K. The DFT code relaxes the crystal and each strained cell's atoms, and gives the stresses. Our own scripts combine them and fit the constants.", "caveats": ["Those differ slightly, which adds to the error of any difference between the runs, and can by itself fail a check."]}, "notes": ["The DFT code strained the relaxed crystal in HSE06+D3. Its stresses are corrected for a coarse k-mesh by runs of r²SCAN+rVV10."], "values": {"bulk_modulus_in_HSE06+D3_in_GPa": 109, "shear_modulus_in_HSE06+D3_in_GPa": 64, "Young's_modulus_in_HSE06+D3_in_GPa": 160}, "structure": {"cell": {"a": 6.927, "c": 7.125}, "sites": [["Ru", "4f", 0.1543, 0.1543, 0], ["In", "4c", 0, 0.5, 0], ["In", "8j", 0.345, 0.345, 0.2613]], "relaxed_in": "HSE06+D3", "starting_structure": "a calculated one from the Materials Project"}, "notes_on_the_results": {"notes": ["Elastic constants in GPa (atoms relaxed under strains of about 1%, x along a and y in the plane of a and b): C₁₁ = 196, C₁₂ = 68.1, C₁₃ = 81.9, C₃₃ = 136, C₄₄ = 81.4, C₆₆ = 74.7.", "A polycrystal, by Hill's mean: bulk modulus 109 GPa, shear modulus 63.7 GPa, Young's modulus 160 GPa, Poisson's ratio 0.26.", "Held at HSE06+D3's lattice and not its own, and with its atoms relaxed, r²SCAN+rVV10 gives a bulk modulus of 118 GPa and a shear modulus of 60.4 GPa."]}, "run_times": {"this_calculation": ["r²SCAN+rVV10 relaxation in a fixed cell for the elastic constants, 5 runs (16 atoms, 648 k-points, 4 steps): 61 s to 2.2 min each on 16 vCPUs (AMD EPYC), summing to 8.5 min.", "HSE06+D3 relaxation in a fixed cell for the elastic constants, 4 runs (16 atoms, 8 k-points, 3 steps): 13 to 21 s each on 16 vCPUs (AMD EPYC), summing to 67 s.", "r²SCAN+rVV10 single point for the elastic constants, 4 runs (16 atoms, 8 k-points): 5 s each on 4 vCPUs (AMD EPYC), summing to 20 s.", "r²SCAN+rVV10 single point for the elastic constants, 4 runs (16 atoms, 648 k-points): 25 s to 1.8 min each on 16 vCPUs, summing to 3.1 min.", "Together these used 3.4 vCPU-hours."]}}